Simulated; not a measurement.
{"formula": "ZrAu8", "space_group": "I4/mmm", "property": "Mössbauer parameters", "of": {"nucleus": "197Au"}, "method": {"name": "r²SCAN", "program": "dft", "known_error": "Those of linear gold(I) were 11 to 38% too small, and those of square-planar gold(III) up to 1.9 mm/s off, most of all where the measured one is near zero."}, "notes": ["Spin–orbit coupling is left out, which can move the gradients at and beside Au. In our tests it moved some heavy elements' by next to nothing, and Bi's in Bi₂Se₃ by over half.", "Where the asymmetry is near 1, the signs and Vzz's axis say little."], "structure": {"cell": {"a": 8.905, "c": 4.09}, "sites": [["Zr", "2a", 0, 0, 0], ["Au", "8h", 0.3362, 0.3362, 0], ["Au", "8i", 0.3309, 0, 0]], "relaxed_in": "r²SCAN", "starting_structure": "a calculated one from the Alexandria database"}, "values": {"sites": {"Au1": {"isomer_shift_mm_per_s": null, "quadrupole_splitting_mm_per_s": 0.93, "Vzz_1e21_V_per_m2": 7.9, "asymmetry": 0.85, "Vzz_axis": "along c"}, "Au2": {"isomer_shift_mm_per_s": null, "quadrupole_splitting_mm_per_s": 0.75, "Vzz_1e21_V_per_m2": 7.01, "asymmetry": 0.15, "Vzz_axis": "at right angles to c (along its bonds to Au and Zr)"}}}, "ground_state": {"method": "r²SCAN", "program": "dft", "energy_above_hull_meV_per_atom": 75, "magnetic_order": "none"}, "notes_on_the_results": {"notes": ["The parameters are for atoms at rest. Velocities are for the γ ray of 77.3 keV. The splitting has the sign of eQVzz, for the ground level's tabulated quadrupole moment Q of +547 mb (Stone, IAEA, INDC(NDS)-0833, 2021). A site's number counts its element's sites in the structure's order.", "At Au1 the isomer shift comes out as +1.35 mm/s.", "At Au2 the isomer shift comes out as +0.40 mm/s.", "By Löwdin's projections in the DFT code, Au1's d orbitals hold 9.68 electrons, and dxy + dx²−y² − (dxz + dyz)/2 − dz² is +0.03, with z along the axis of Vzz; Au2's d orbitals hold 9.74 electrons, and dxy + dx²−y² − (dxz + dyz)/2 − dz² is +0.05, with z along the axis of Vzz. These counts move charge from anions to cations, so they compare only between sites with like neighbours, and to about 0.03 electron. A positive imbalance makes Vzz more positive, but uneven p orbitals, which aren't counted, often outweigh it.", "The isomer shift is against a source in Pt, from the density at the nucleus by a straight line that is fitted to the measured shifts of 12 sites. It misses those by nearly a fifth of their range, so the shift isn't given as a value."]}, "run_times": {"this_property": ["r²SCAN single point with electric field gradients (9 atoms, 2,560 k-points): 85 s on 4 vCPUs (Intel Xeon).", "r²SCAN single point with electric field gradients on a coarser k-mesh as a check (9 atoms, 1,296 k-points): 35 s on 4 vCPUs (Intel Xeon).", "r²SCAN single point (9 atoms, 648 k-points): 24 s on 4 vCPUs (AMD EPYC).", "Together these used 9.6 vCPU-minutes."]}}